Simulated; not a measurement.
{"series": "Single impacts of Ar at 25 eV on TiN(111), with a full layer of O in the places of the next N, and H on one O in three, along the normal", "what_changes": "the aim", "about": "These values are gathered from the members' own records, and the series may have further members that aren't given here. A pair of members is compared in the methods that have both. The methods disagree on it if two put it in opposite orders, each by more than any stated margin, and it's otherwise too close to tell if one is within that margin. Signs are counted likewise. A percentage is null where the mean size is within the margin. Agreement between methods doesn't show that they're right.", "quantities": [{"quantity": "the share of its energy that the projectile takes away, in %", "methods_and_checks": ["Each value is from one trajectory of a neutral atom into a slab at rest, by Born–Oppenheimer dynamics in VASP in the functional that is named. It hasn't been checked against measurements. The periodic cells are small, which can change what leaves and the damage. Such cells were tested against much larger ones with Ar, on a learned potential. Where either cell lost an atom off its top, both lost as many in about 70%. The counts of broken bonds differed by 28% of their mean. Bonds are judged by distance."], "members": [{"member": "a point 0.1 Å from the highest Ti atom", "note": "In r²SCAN: The Ar is reflected, and keeps 2.27 eV (9.1% of its energy). Nothing else leaves within 486 fs. No bond is left broken or new. Its own record lists a doubt.", "r²SCAN": 9.1}, {"member": "point 1 of an evenly scattered sequence", "note": "In r²SCAN: The Ar is reflected, and keeps 3.30 eV (13.2% of its energy). Nothing else leaves within 386 fs. No bond is left broken or new.", "r²SCAN": 13.2}]}, {"quantity": "the projectile's greatest depth beneath the host's highest atom, in Å", "methods_and_checks": ["Each value is from one trajectory of a neutral atom into a slab at rest, by Born–Oppenheimer dynamics in VASP in the functional that is named. It hasn't been checked against measurements."], "members": [{"member": "a point 0.1 Å from the highest Ti atom", "note": "Its own record lists a doubt.", "r²SCAN": -1.41}, {"member": "point 1 of an evenly scattered sequence", "r²SCAN": -1.16}]}, {"quantity": "the greatest kinetic energy of any of the slab's atoms, in eV", "methods_and_checks": ["Each value is from one trajectory of a neutral atom into a slab at rest, by Born–Oppenheimer dynamics in VASP in the functional that is named. It hasn't been checked against measurements."], "members": [{"member": "a point 0.1 Å from the highest Ti atom", "note": "Its own record lists a doubt.", "r²SCAN": 10.19}, {"member": "point 1 of an evenly scattered sequence", "r²SCAN": 4.75}]}, {"quantity": "the potential energy at the step with the greatest force on the projectile, in eV", "methods_and_checks": ["Single points in VASP on structures from one r²SCAN trajectory for each member, counted from the slab at rest and the projectile far away. All the methods share those structures, and what an impact leaves is partly chance, so their agreement doesn't make a jump between members a trend. No such energy has been checked against a measurement."], "members": [{"member": "a point 0.1 Å from the highest Ti atom", "note": "Its own record lists a doubt.", "r²SCAN": 15.51, "r²SCAN+rVV10": 15.27, "PBEsol": 14.48, "RPBE": 16.37}, {"member": "point 1 of an evenly scattered sequence", "r²SCAN": 15.54, "r²SCAN+rVV10": 15.29, "PBEsol": 14.54, "RPBE": 16.57}], "agreement": {"margin": 0.2, "all methods": {"on_each_member's_sign": {"agree": 2, "disagree": 0}, "on_each_pair's_order": {"agree": 0, "disagree": 0, "too_close_to_tell": 1}}, "r²SCAN+rVV10 against r²SCAN": {"on_each_member's_sign": {"agree": 2, "disagree": 0}, "on_each_pair's_order": {"agree": 0, "disagree": 0, "too_close_to_tell": 1}, "mean_difference": -0.245, "mean_absolute_difference_as_percent_of_the_mean_size": 1.6, "mean_absolute_difference_in_changes_between_members_as_percent_of_their_mean_size": null}, "PBEsol against r²SCAN": {"on_each_member's_sign": {"agree": 2, "disagree": 0}, "on_each_pair's_order": {"agree": 0, "disagree": 0, "too_close_to_tell": 1}, "mean_difference": -1.01, "mean_absolute_difference_as_percent_of_the_mean_size": 6.5, "mean_absolute_difference_in_changes_between_members_as_percent_of_their_mean_size": null}, "RPBE against r²SCAN": {"on_each_member's_sign": {"agree": 2, "disagree": 0}, "on_each_pair's_order": {"agree": 0, "disagree": 0, "too_close_to_tell": 1}, "mean_difference": 0.945, "mean_absolute_difference_as_percent_of_the_mean_size": 6.1, "mean_absolute_difference_in_changes_between_members_as_percent_of_their_mean_size": null}}}]}